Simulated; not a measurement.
{"formula": "PbSnO3", "space_group": "Fd-3m", "property": "optical response and colour of a metal", "method": {"name": "r²SCAN", "program": "dft", "known_error": "In our tests on 21 metals, its reflectance near 633 nm missed the measured one by 4 percentage points in the median, but by 19 to 28 in copper, TiN and AuAl₂, and in an earlier test by 38 in VN."}, "notes": ["The spectrum is that of independent particles, without local fields or spin–orbit coupling. The free electrons' damping isn't calculated, but taken as 0.1 eV. The transitions between bands are smeared by 0.1 eV, and their lifetimes, which would smooth peaks and dips, are left out.", "A reflectance is a flat surface's at normal incidence, and the colour is that of its mirror reflection in daylight. They and ε are means over polarisations. The film is free-standing and has that mean ε, and the sunlight is AM1.5G. The sphere is far smaller than the wavelength, and a value for a range is a mean over photon energy. The dip is the lowest clear local minimum from 390 to 750 nm, and its place is only rough.", "The lowest plasmon is taken as the first energy at which ε₁ rises through zero with an ε₂ under 2, or under 5 if that zero is sharp. The strongest peak of energy loss can lie far higher. Over 8 eV ε₁ often grazes zero, so the plasmon can be many eV wide, and another zero could have counted. Its energy hasn't been tested against measurement.", "The remaining notes are on the crystal's structure and ground state.", "A real form can lie above another if it is made at high pressure or temperature. DFT can also misrank two forms, as r²SCAN puts rutile above anatase, and hcp Co above bcc."], "caution": "The crystal's structure or ground state is in some doubt; see the notes after the results.", "structure": {"origin_choice": 2, "cell": {"a": 10.621}, "sites": [["Pb", "16c", 0, 0, 0], ["Sn", "16d", 0.5, 0.5, 0.5], ["O", "48f", 0.42, 0.125, 0.125]], "relaxed_in": "r²SCAN", "starting_structure": "a calculated one from the Materials Project"}, "values": {"unscreened_plasma_energy_of_free_electrons_eV": 1.5, "lowest_plasmon_eV": 20.67, "interband_onset_eV": null, "reflectance_percent": {"450 nm": 17, "550 nm": 16, "633 nm": 15, "650 nm": 14}, "permittivity_at_633_nm": {"ε1": 4.5, "ε2": 1.7}, "dip_in_reflectance": {"wavelength_nm": 740, "reflectance_percent": 13}, "interband_ε2": {"0.5 eV": 4.0, "0.75 eV": 3.3, "1 eV": 4.5, "1.25 eV": 4.7, "1.5 eV": 2.8, "2 eV": 1.7, "3 eV": 2.5, "5 eV": 4.3}, "colour_CIELAB": {"L*": 47, "a*": -2, "b*": -2, "C*": 2}, "sunlight_absorbed_by_an_opaque_piece_percent": 82, "daylight_through_a_10_nm_film_percent": 78, "absorption_of_a_small_sphere_in_water_um2_per_um3": {"400 to 700 nm": 7.4, "700 to 1350 nm": 7.8}, "mean_interband_ε2_from_800_to_2500_nm": 3.9}, "ground_state": {"method": "r²SCAN", "program": "dft", "energy_above_hull_meV_per_atom": 179, "magnetic_order": "none"}, "notes_on_the_results": {"notes": ["The mean ε₁ first rises through zero at 0.54 eV, but with an ε₂ of 5.3 that is too damped to count as a plasmon. The lowest zero that is sharp, or has little loss, is the plasmon at 20.67 eV.", "Up to 8 eV, the mean ε₂ of the transitions between bands has 6 peaks, of which the lowest in energy and the most prominent are 5.1 at 1.2 eV, 2.5 at 3.1 eV, 4.1 at 4.2 eV and 6.9 at 4.8 eV. It is already over 1 at 0.3 eV, the lowest energy that is looked at, so no onset is given. A clear window, in which it stays under 1 just above the plasmon, is looked for only where the plasmon lies under 5 eV.", "Between 0.5 and 5 eV, a small sphere of it in water absorbs with its most prominent peak at 4.92 eV, where its cross-section for each volume is 39 μm² per μm³ and ε is 3.1 + 5.6i. The sphere's plasmon needs ε₁ near −3.5 and a small ε₂.", "The remaining notes are on the crystal's structure and ground state.", "Another structure of this formula, one from OQMD in space group R-3, lies 159 meV per atom below the crystal."]}, "run_times": {"this_property": ["r²SCAN single point with independent-particle optics (20 atoms, 6×6×6 k-mesh, 184 bands, k·p interpolation between the k-points): 44 s on 4 vCPUs (AMD EPYC)."]}}